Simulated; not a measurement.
{"formula": "Ce3Pt3In2Sn", "space_group": "Amm2", "property": "relaxed structure and formation energy", "method": {"name": "r²SCAN", "program": "our DFT code", "known_error": "On alloys and other crystals with few anions or none in our tests, it missed measured formation enthalpies by 0.05 eV per atom and volumes by 1.5% on average. Its competing phases and elements may have used any of our builds. Put on one zero, their energies agreed within 0.13 meV per atom in nine of ten, but about one magnetic run in fifty ended in another state."}, "notes": ["A learned potential took the relaxation's first steps, and DFT finished it. No distortion of lower symmetry was looked for, except any that an order of spins or orbitals brings, so the crystal may be unstable against one.", "The values with spin–orbit coupling rest on a further run, with no atom moved and the spins started along c. All the others leave it out. In our tests on six compounds, our DFT code and VASP differed by 0.01 eV per atom on average in the coupling's effect on the formation energy.", "The hull is built from a list of measured and predicted phases of these elements, in the same method. Most of those were relaxed by a learned potential and then loosely by DFT, which in a few left the potential's cell as it was.", "In our tests the cohesive energies of 22 transition metals missed by 0.4 eV per atom on average, and a compound carries its elements' errors in proportion.", "The states at the Fermi level are averaged over about 0.1 eV.", "A label such as Ce1 counts that element's sites, in the structure's order.", "The formation energy is relative to fcc Ce, fcc Pt, tetragonal In and grey Sn.", "Our list of phases has no other structure of this formula, so none was compared.", "r²SCAN leaves the 4f electron of trivalent Ce at the Fermi level, which can make an insulator a metal. A partly filled 4f shell has several states in r²SCAN, and a calculation can end in one that is up to 0.1 eV per atom above the lowest. r²SCAN puts grey tin, the reference for Sn, about 0.1 eV per atom too far below white tin, the metal (against the real difference in Mehl et al., arXiv:2010.07168). So a metal's formation energy can be about 0.1 eV too high for each Sn atom, as our fit to measured intermetallics also finds, with a wide scatter. That changes its energy above the hull only where elemental Sn is a competing phase.", "r²SCAN can give a metal moments that are too large, or that the real one lacks, and can choose the wrong order.", "The moment on Ce is the spin alone, without the orbital moment, which opposes the spin and is usually larger."], "caution": "Some of these results are doubtful; see the notes after them.", "structure": {"cell": {"a": 4.143, "b": 13.192, "c": 7.607}, "sites": [["Ce", "2a", 0, 0, 0], ["Ce", "4d", 0, 0.2076, 0.3789], ["Pt", "2a", 0, 0, 0.5819], ["Pt", "4e", 0.5, 0.1669, 0.0859], ["In", "4e", 0.5, 0.124, 0.7109], ["Sn", "2b", 0.5, 0, 0.3374]], "relaxed_in": "r²SCAN", "before_relaxation": {"source": "a calculated one from the Open Quantum Materials Database", "space_group": "Amm2", "cell": {"a": 4.119, "b": 13.518, "c": 7.781}, "sites": [["Ce", "2a", 0, 0, 0], ["Ce", "4d", 0, 0.2064, 0.3841], ["Pt", "2a", 0, 0, 0.5866], ["Pt", "4e", 0.5, 0.1664, 0.0897], ["In", "4e", 0.5, 0.1254, 0.7156], ["Sn", "2b", 0.5, 0, 0.3402]]}}, "values": {"formation_energy_eV_per_atom": -1.088, "energy_above_hull_meV_per_atom": 0, "cohesive_energy_eV_per_atom": 5.2, "band_gap_eV": 0.0, "states_at_fermi_level_per_eV_per_atom": 1.26, "unenhanced_sommerfeld_coefficient_mJ_per_K2_per_mol_of_atoms": 2.97, "density_g_per_cm3": 10.81, "volume_Å3_per_atom": 23.1, "magnetic_order": "antiferromagnetic", "kind_of_order_is_decided_in_this_method": false, "net_moment_μB_per_formula_unit": 0.0, "formation_energy_with_spin_orbit_eV_per_atom": -1.074, "band_gap_with_spin_orbit_eV": 0.0, "states_at_fermi_level_with_spin_orbit_per_eV_per_atom": 1.37, "dimensions_of_bonding": 3, "is_polar": true, "nearest_neighbours_Å": {"Pt–Sn": 2.78, "Pt–In": 2.82, "Ce–Pt": 3.08}, "neighbours": {"Ce1": "5 Pt (4 at 3.09 and 1 at 3.18 Å), 2 Sn at 3.30 Å, 4 In at 3.44 Å and 4 Ce (2 at 3.97 and 2 at 3.98 Å)", "Ce2": "5 Pt (2 at 3.08, 2 at 3.09 and 1 at 3.14 Å), 4 In (2 at 3.30 and 2 at 3.45 Å), 2 Sn at 3.45 Å and 4 Ce (2 at 3.96, 1 at 3.97 and 1 at 3.98 Å)", "Pt1": "2 Sn at 2.78 Å, 4 In at 2.82 Å and 3 Ce (2 at 3.14 and 1 at 3.18 Å)", "Pt2": "2 In at 2.91 and 2.92 Å, 1 Sn at 2.92 Å and 6 Ce (2 at 3.08 and 4 at 3.09 Å)", "In": "4 Pt (2 at 2.82, 1 at 2.91 and 1 at 2.92 Å), 1 In at 3.27 Å, 1 Sn at 3.28 Å and 6 Ce (2 at 3.30, 2 at 3.44 and 2 at 3.45 Å)", "Sn": "4 Pt (2 at 2.78 and 2 at 2.92 Å), 2 In at 3.28 Å and 6 Ce (2 at 3.30 and 4 at 3.45 Å)"}, "lowest_mixture_of_other_formulas": [{"formula": "CePtIn", "space_group": "P-62m", "share_of_atoms": 0.5, "formation_energy_eV_per_atom": -1.064, "structure_is_from": "the Materials Project"}, {"formula": "Ce3Pt3InSn2", "space_group": "Amm2", "share_of_atoms": 0.5, "formation_energy_eV_per_atom": -1.114, "structure_is_from": "OQMD"}], "energy_above_that_mixture_meV_per_atom": 0}, "notes_on_the_results": {"notes": ["The relaxed crystal is itself among the listed phases, one from OQMD.", "The magnetic order is undecided, since the lowest states are too close to rank with confidence."]}, "run_times": {"relaxation_and_ground_state": ["The learned potential PET-MAD, first guess at the structure, which DFT may not use (9 atoms): 17 s on 4 vCPUs (AMD EPYC).", "Our DFT code, r²SCAN single point, 2 runs (9 atoms): 11 s (210 k-points, light settings) and 39 s (54 k-points, spin-polarised) on 4 vCPUs (AMD EPYC).", "Our DFT code, r²SCAN single point, 6 runs (spin-polarised): from 26 s (9 atoms, 210 k-points, light settings) to 4.8 min (18 atoms, 240 k-points) on 16 vCPUs, summing to 10 min.", "Our DFT code, r²SCAN relaxation (9 atoms, 180 k-points, spin-polarised, 8 steps): 3.0 min on 16 vCPUs (AMD EPYC).", "Our DFT code, r²SCAN single point, 6 runs (9 atoms, spin-polarised, light settings): from 2.1 min (224 k-points) to 3.1 min (240 k-points) on 4 vCPUs (AMD EPYC), summing to 14 min.", "Our DFT code, r²SCAN single point, 7 runs (spin-polarised): from 1.7 min (18 atoms, 112 k-points, light settings) to 14 min (18 atoms, 5×5×5 k-mesh, light settings) on 16 vCPUs, summing to 32 min.", "Our DFT code, r²SCAN single point with band energies (18 atoms, 240 k-points, bands at 102 k-points, spin-polarised): 5.8 min on 16 vCPUs (Intel Xeon).", "Our DFT code, r²SCAN single point with density of states (18 atoms, 48 k-points, 384-point k-mesh for the density of states, spin-polarised): 84 s on 16 vCPUs (Intel Xeon).", "Our DFT code, r²SCAN+SOC single point with density of states (18 atoms, 48 k-points, 384-point k-mesh for the density of states): 3.1 min on 16 vCPUs (Intel Xeon).", "Together these used 16 vCPU-hours."]}}